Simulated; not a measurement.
{"formula": "Cd3SiO5", "space_group": "P4/nmm", "property": "point defect", "of": {"defect": "Cl on O's site", "site": ["O", "2c", 0.25, 0.25, 0.8938]}, "method": {"name": "DD-RSH-CAM supercell at one k-point, with the atoms held where r²SCAN left them after a search in PBEsol, and corrected for its size", "program": "VASP 6.6.1, with our DFT code for the band gap and the permittivities, and pydefect 0.10.1 for the correction", "known_error": "Seventeen donors' levels were 0.19 eV from measured ones on average, but the six deeper than 0.1 eV were 0.4 off and the worst 1.7."}, "notes": ["Charges from +1 to −1 were calculated, in a supercell of 72 atoms whose images lie 10.0 Å apart. There, at one mean-value k-point, away from Γ, VASP relaxed eleven defect structures with PBEsol, and then, with r²SCAN, the best at each charge that the defect held. A relaxation stops, often at its first step in the second functional, once it is predicted to gain under 4 meV more in the first or 8 meV in the second, and that gain is counted. One that runs out of steps may have up to 50 meV left. The size correction (after Kumagai and Oba) uses a static permittivity of 9.4 to 19.2 by axis. Of two sites it is on the one that is lowest at a charge of +1, by 2.90 eV in PBEsol. Its other charges were started only there, and on another site its levels may differ.", "Only the nearest neighbours are listed, so longer bonds may be left out.", "The remaining notes are on the crystal's structure and ground state.", "The gap of an oxide of Zn, Cd, In or tetravalent Sn in r²SCAN is often half the real one."], "caution": "Some of these results are doubtful; see the notes after them.", "values": {"host_band_gap_eV": 3.73, "stable_charges": [1, 0], "further_charges_may_be_stable": true, "transition_levels": [{"charges": "+1/0", "above_valence_band_eV": 3.71, "below_conduction_band_eV": 0.02, "kind": "shallow donor"}]}, "structure": {"origin_choice": 2, "cell": {"a": 6.827, "c": 4.997}, "sites": [["Cd", "2c", 0.25, 0.25, 0.4647], ["Cd", "4d", 0, 0, 0], ["Si", "2b", 0.75, 0.25, 0.5], ["O", "2c", 0.25, 0.25, 0.8938], ["O", "8i", 0.25, 0.5607, 0.3008]], "relaxed_in": "r²SCAN", "starting_structure": "a calculated one from the Materials Project"}, "ground_state": {"method": "r²SCAN", "program": "our DFT code", "energy_above_hull_meV_per_atom": 1, "magnetic_order": "none"}, "notes_on_the_results": {"notes": ["VASP then ran DD-RSH-CAM on two of the defect's structures and on the perfect cell, with the atoms held. Those are the states that were stable in r²SCAN or might become so, and the hybrid hasn't tested any other charge. The valence-band top is the perfect cell's highest level, moved by r²SCAN's step from its k-point to the true top, and the gap of 3.7 eV is DD-RSH-CAM's by our DFT code. DD-RSH-CAM's share of exact exchange falls from 100% at short range to 25% at long range, which is the inverse of the crystal's electronic permittivity, and is half way between at 0.3 Å.", "As the Fermi level rises through the gap, the defect's charge goes from +1 to 0. (+1/0) is shallow: no deeper state of its electron was found, and a hydrogen-like model with a calculated band mass of 0.28 free-electron masses binds it by roughly 0.017 eV. No negative state was found to be stable in the gap.", "Counting from the valence-band top, the study from r²SCAN's energies, in HSE06's gap of 2.5 eV, has (+1/0) shallow, about 0.017 eV from the conduction-band bottom by a hydrogen-like model.", "At a charge of +1, it has 5 Cd at 2.44 to 2.77 Å, where O had 5 Cd at 2.14 to 2.47 Å.", "In DD-RSH-CAM some of the charge is in a band at a charge of 0, so that state is left out.", "At a charge of −1 the extra electrons spread widely from each of the search's usual starting structures that settled in PBEsol, whose conduction band lies too low. So four distorted starting structures were relaxed again at a k-point where that band lies 1.10 eV higher. None gave a settled structure with those electrons localised in the gap. A DX centre isn't ruled out.", "These further numbers aren't settled. A state at a charge of 0 isn't counted, since some of the charge is in a band. If it is counted, then by DD-RSH-CAM's own states, at +1 and 0, (+1/0) lies 0.18 eV inside the conduction band. The energy of so spread an electron depends on the cell. At its one k-point, the perfect crystal's lowest empty level lies 0.75 eV above the conduction-band bottom, and the electron gains up to 0.45 eV by exchange with itself.", "A shallow level's depth isn't the hybrid's own, since the model takes its mass and permittivity from the study in r²SCAN. In our tests on nine oxides of Zn, Cd or main-group metals, DD-RSH-CAM's gap was always wider than the measured one, by 0.7 eV on average. So this gap may be too wide, and levels may lie nearer one edge or both than is given."]}, "run_times": {"this_property": ["Our DFT code, r²SCAN DFPT permittivity and Born charges with their ground state (18 atoms, 72 k-points, further k-points of its own for the field's response): 41 s on 16 vCPUs (AMD EPYC).", "Our DFT code, RPA@r²SCAN dielectric matrix at one q-point with its ground state (18 atoms, 2 k-points, 972 empty bands, 150 eV screening cutoff): 26 s on 16 vCPUs (Intel Xeon).", "Our DFT code, DD-RSH-CAM single point (18 atoms, 54 k-points): 29 s on 16 vCPUs (AMD EPYC).", "Our DFT code, DD-RSH-CAM's screened stand-in single point with band energies (18 atoms, 54 k-points, bands at 1 k-point): 41 s on 16 vCPUs (AMD EPYC).", "Our DFT code, r²SCAN single point (18 atoms, 48 k-points): 8 s on 4 vCPUs (Intel Xeon 6975P-C).", "Our DFT code, HSE06 single point with band energies (18 atoms, 54 k-points, bands at 1 k-point): 34 s on 16 vCPUs (AMD EPYC).", "Our DFT code, r²SCAN single point with band energies (18 atoms, 108 k-points, bands at 4 k-points): 18 s on 4 vCPUs (AMD EPYC).", "Our DFT code, r²SCAN DFPT Γ-point phonons, permittivity and Born charges with their ground state (18 atoms, 72 k-points, further k-points of its own for the field's response): 83 s on 16 vCPUs (AMD EPYC).", "pydefect, finite-size charge corrections, 11 runs: 2 to 4 s each on 4 vCPUs (AMD EPYC), summing to 33 s.", "Its runs, timed or not, include those on the perfect crystal, and the semilocal search for the defect's structures."]}}